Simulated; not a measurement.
{"formula": "Ni2RhSe2", "space_group": "P-1", "property": "band gap", "method": {"name": "HSE06, without phonons or spin–orbit coupling", "program": "dft", "known_error": "In our tests HSE06 closed several narrow gaps, of up to 0.3 eV, and an optical one of 0.75 eV. A zero can also be false where the real crystal has a lower symmetry."}, "notes": ["The calculation keeps the crystal's symmetry, so it could miss a gap that needs orbitals or charges to order, or atoms to pair."], "structure": {"cell": {"a": 5.364, "b": 5.815, "c": 6.097, "alpha": 116.29, "beta": 113.49, "gamma": 93.7}, "sites": [["Ni", "2i", 0.037, 0.2464, 0.2142], ["Ni", "2i", 0.4009, 0.0316, 0.7791], ["Rh", "2i", 0.2537, 0.4808, 0.0073], ["Se", "2i", 0.1659, 0.9079, 0.2908], ["Se", "2i", 0.3384, 0.6017, 0.6972]], "relaxed_in": "r²SCAN", "starting_structure": "a calculated one from the Alexandria database"}, "values": {"band_gap_eV": 0.0}, "ground_state": {"method": "r²SCAN", "program": "dft", "energy_above_hull_meV_per_atom": 142, "band_gap_eV": 0.0, "magnetic_order": "none"}, "run_times": {"this_property": ["HSE06 single point with band energies (10 atoms, 5×5×5 k-mesh, bands at 15 k-points): 31 s on 16 vCPUs (AMD EPYC).", "HSE06 single point (10 atoms, 5×5×5 k-mesh): 49 s on 16 vCPUs (Intel Xeon).", "Together these used 21 vCPU-minutes."]}}